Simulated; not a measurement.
{"film": "amorphous InGaZnO₄ (cooled at 3 K/ps)", "defect": "one added H", "method": "Plane-wave PAW DFT in VASP 6.6.1, with the potentials In_d, Ga_d_GW, Zn, O and H, at 450 eV, in a periodic amorphous cell of about 72 metal atoms, made self-consistent at the one k-point (¼, ¼, ¼). Each run begins with a rough one in PBEsol, which in a charged cell gives a BRMIX warning, as it starts from neutral atoms. Every run is a single point at a structure that r²SCAN relaxed in our DFT code, in a cell that a learned potential had quenched. A defect's structure is a minimum from a search about one site. It needn't be the lowest there, nor its charge the stable one. The cell has one defect for about 100 O, and a uniform background cancels any charge. Its O are matched to the perfect film's by the least movement, which also names any vacant site, and a distance from the defect is from the nearest of that site and its H. r²SCAN and LAK are meta-GGAs, and HSE06 is a screened hybrid. A shift is a core electron's binding energy, as XPS sees it, less its element's mean in the perfect cell. An initial-state shift has no hole, and is that of the depth of r²SCAN's 1s level, for the metals too. A shift with the hole comes from the cost in total energy of taking an electron from one atom's O 1s, In 3d, Ga 2p or Zn 2p shell and out of the cell, while the valence electrons relax, without spin, and the atoms and the other core electrons are held. That cost less the 1s level's depth is set against its mean over eight O, or two atoms of that metal, drawn at random from the perfect cell, and the difference is added to the initial-state shift. A defect's cell is aligned with the perfect one on the levels of the half of the atoms that lie furthest from the defect. The atoms described are any hydroxyl's O, the nearest metal to any H on metal and, where electrons are trapped, the nearby metal or pair of metals whose spheres gain most s electrons in r²SCAN. Beside an H, those must also match the metals that hold the electrons in our DFT code. If that leaves no O or no metal, the most changed one is added, which is that within 4 Å whose 1s level the defect moves most, up or down. In, Ga and Zn count as bonded to O within 2.65, 2.35 and 2.5 Å, and to H within 2.45, 2.2 and 2.25, and H to O within 1.3.", "film's_making": "The film is modelled by 8 cubic, periodic and stoichiometric cells of 168 atoms, with no surface and no hydrogen of their own. A learned potential cooled each from a melt, at 3 K/ps from 1,900 to 700 K, at no pressure. r²SCAN relaxed the cells to zero pressure, though a cube keeps a shear stress of about 1 GPa, and aged them: it put a vacancy (neutral, and +2) or a proton at each O, or a hydride beside each metal atom, relaxed, undid that and relaxed again, and kept any form that was over 0.04 eV lower with no O–O or metal–metal bond. A wider search can still find lower ones. A sputtered or ALD film isn't made so, and its structure may differ.", "known_errors": "An initial-state shift can have the wrong sign beside a defect: in our first 450 or so defects, r²SCAN's hole added 0.4 to 1.0 eV at a hydroxyl, and took 0.3 to 1.0 eV from a metal with trapped electrons, 0.2 ± 0.1 from a hydride's metal and 0.1 ± 0.2 from an O beside a vacancy. Beside a charged defect that was alone, with no free carriers, the shifts would be roughly 0.2 eV higher for each positive charge and lower for each negative one, which can be 100% of them, and that isn't added. The few drawn atoms leave the zero of the shifts with a hole unsure by about 0.04 eV, or 8% of a shift of 0.5 eV. In five defects' cells, a cutoff of 600 eV or four k-points moved r²SCAN's shifts by at most 0.01 eV, or 2% of their mean size. Between gases, such shifts were within about 5% of those of PySCF with all electrons, though each metal had only two or three gases. No larger cell was tried, and no second code has repeated a film.", "lab_check": "Against hydroxyls' measured O 1s shifts in eight crystalline hydroxides and oxyhydroxides, r²SCAN's were 14% (0.16 eV) off on average, mostly too small, which passes our bar of 25%. LAK's and HSE06's were 12% off. In amorphous InGaZnO₄, ZnGa₂O₄ and ZnAl₂O₄, seven separations of O 1s from a metal's line, less the same in that metal's own oxide, were 92% (0.23 eV) off in r²SCAN, which misses that bar, though the sources themselves scatter by 0.1 to 0.3 eV. The shifts of metal–metal bonds in GaSe and InSe had the right sign and were 33% too small, but are too few for a test. No shift at a vacancy or a hydride was checked.", "series": "XPS shifts: added H atoms in amorphous InGaZnO₄ (cooled at 3 K/ps)", "cell": {"name": "cell 2, site 154", "atoms_with_no_defect": "In24 Ga24 Zn24 O96", "side_Å": 12.95, "film's_density_g/cm³": 5.88}, "charge": "−1", "hydrogen_is": "H on metal", "atoms_within_4_Å_of_the_defect_or_described_below,_by_their_numbers_in_this_cell,_xyz_in_Å": "H 168: 0.00 0.00 0.00; In 4: -1.23 -1.29 -0.35; O 165: -1.06 2.33 -0.21; Ga 33: 0.17 -1.03 2.51; O 112: -0.67 -2.27 1.40; O 153: -0.98 -0.73 -2.47; O 154: 1.62 -1.70 -1.45; O 119: -0.18 0.82 2.73; Zn 69: -1.01 1.65 -2.12; Ga 31: 0.84 -0.59 -2.69; In 7: 0.61 2.33 1.59; O 160: -2.83 -0.36 0.58; O 141: 1.94 -0.98 1.95; O 91: 0.98 1.27 -2.55; Zn 51: -2.54 1.52 0.67; O 131: 3.02 0.94 -0.46; In 16: 3.04 -1.12 0.11; Ga 34: 2.01 2.21 -1.28; O 136: 1.52 3.33 0.04; O 105: -2.35 -2.94 -1.16", "about_this_form": ["This form came from a search for H on metal, which usually isn't the lowest at this charge: in r²SCAN a hydroxyl beside a metal–metal bond is often lower.", "The film doesn't go back once this defect is undone, so its changes include a lasting rearrangement."], "atoms": [{"line": "O 1s of atom 160", "is": "the most changed O within 4 Å", "neighbours_(and_how_many_O_each_metal_has)": "Ga at 1.81 Å (4 O), Zn at 1.90 Å (4 O), In at 2.08 Å (4 O)", "from_the_defect_Å": 2.91, "in_the_perfect_film": "Ga at 1.79 Å (4 O), Zn at 1.94 Å (4 O), In at 2.05 Å (5 O)", "moved_from_there_Å": 0.16, "initial-state_shift_in_r²SCAN_eV": -0.07, "of_which_the_change_from_the_perfect_film_eV": 0.29, "shift_with_the_hole_eV": {"r²SCAN": 0.12, "LAK": 0.14, "HSE06": 0.11}}, {"line": "In 3d of atom 4", "is": "the nearest metal to an H on metal", "neighbours": "O at 2.08, 2.08, 2.15 and 2.20 Å; H at 1.82 Å; nearest metal In at 3.17 Å", "from_the_defect_Å": 1.82, "in_the_perfect_film": "O at 2.05, 2.05, 2.13, 2.18 and 2.33 Å; nearest metal Zn at 3.06 Å", "moved_from_there_Å": 0.21, "initial-state_shift_in_r²SCAN_eV": -0.11, "of_which_the_change_from_the_perfect_film_eV": -0.13, "shift_with_the_hole_eV": {"r²SCAN": -0.26, "LAK": -0.25, "HSE06": -0.29}}], "other_atoms_within_4_Å": {"columns": "the atom (and its neighbours), its distance from the defect in Å, its initial-state shift in r²SCAN, and the change in that from the perfect film, in eV", "rows": ["O 165 (InZn3, was InZn2) 2.57 -0.24 0.03", "Ga 33 (4 O) 2.72 -0.08 -0.05", "O 112 (In2Ga) 2.75 -0.26 -0.08", "O 153 (In2GaZn) 2.76 0.10 -0.12", "O 154 (InGa2) 2.76 0.36 -0.09", "O 119 (In2Ga) 2.86 -0.27 -0.13", "Zn 69 (5 O) 2.87 0.12 0.14", "Ga 31 (4 O) 2.87 0.38 -0.03", "In 7 (5 O, was 4 O) 2.88 0.14 -0.29", "O 141 (In2Ga2, was In2Ga) 2.92 -0.29 0.12", "O 91 (Ga2Zn2) 3.01 0.89 0.07", "Zn 51 (4 O) 3.04 -0.31 -0.21", "O 131 (In2Ga) 3.20 -0.09 0.09", "In 16 (6 O) 3.24 -0.29 0.06", "Ga 34 (4 O) 3.25 0.29 0.00", "O 136 (InGaZn) 3.66 -0.13 -0.19", "O 105 (In3) 3.94 -0.21 0.20"]}, "initial-state_shifts_in_r²SCAN_of_the_cell's_96_O": {"mean_change_from_the_perfect_film_of_the_11_within_4_Å_eV": 0.02, "greatest_eV": {"here": 1.09, "at_the_same_sites_in_the_perfect_film": 0.99}, "number_over_+0.8_eV": {"here": 3, "at_the_same_sites_in_the_perfect_film": 5}}, "rough_addition_to_the_shifts_beside_the_defect_if_it_were_alone,_with_no_background_or_free_carriers,_as_a_point_charge_in_the_film's_calculated_static_permittivity_eV": -0.2, "mean_seconds_for_one_hole_on_16_vCPUs,_with_the_last_two_starting_from_r²SCAN's_orbitals": {"the start in PBEsol": 214, "r²SCAN": 405, "LAK": 442, "HSE06": 2416}, "run_times": ["r²SCAN ground state, with core levels and field gradients, in VASP, 2 runs (168 to 169 atoms): 535 to 777 s each on 16 vCPUs (AMD EPYC, Intel Xeon).", "single points with a core hole in r²SCAN, then LAK, then HSE06, in VASP, 2 runs (169 atoms): 2,419 to 4,536 s each on 16 vCPUs (AMD EPYC, Intel Xeon).", "LAK ground state, with core levels and field gradients, in VASP (169 atoms): 1,044 s on 16 vCPUs (AMD EPYC).", "HSE06 ground state, with core levels and field gradients, in VASP (169 atoms): 3,139 s on 16 vCPUs (AMD EPYC)."]}